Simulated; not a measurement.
{"formula": "In2AlAs3", "space_group": "I-4m2", "property": "electric field gradients and quadrupole couplings", "method": {"name": "r²SCAN+rVV10", "program": "dft", "known_error": "In our tests on 74 crystals, 83 quadrupole couplings of various elements lay typically 10% from the measured ones, and within 25% four times in five, though small ones can be far off."}, "notes": ["The gradients are for atoms at rest. Vzz is the tensor's principal value of largest size. A coupling is the size of eQVzz/h, for the isotope's tabulated quadrupole moment Q (Stone, IAEA, INDC(NDS)-0833, 2021). A site's number counts its element's sites in the structure's order.", "Spin–orbit coupling is left out, which can move the gradients at and beside In. In our tests it moved some heavy elements' by next to nothing, and Bi's in Bi₂Se₃ by over half."], "caution": "Some of these results are doubtful; see the notes after them.", "values": {"sites": {"In": {"Vzz_1e21_V_per_m2": -1.91, "asymmetry": 0.17, "isotope": "115In", "quadrupole_coupling_size_MHz": 35.6, "highest_NQR_line_MHz": 5.93}, "Al": {"Vzz_1e21_V_per_m2": 0.88, "asymmetry": 0.0, "isotope": "27Al", "quadrupole_coupling_size_MHz": 3.12, "highest_NQR_line_MHz": 0.937}, "As1": {"Vzz_1e21_V_per_m2": 1.47, "asymmetry": 0.0, "Vzz_axis": "along c", "isotope": "75As", "quadrupole_coupling_size_MHz": 11.1, "highest_NQR_line_MHz": 5.54}, "As2": {"Vzz_1e21_V_per_m2": 2.23, "asymmetry": 0.93, "Vzz_axis": "at right angles to c", "isotope": "75As", "quadrupole_coupling_size_MHz": 16.8, "highest_NQR_line_MHz": 9.54}}}, "structure": {"cell": {"a": 4.196, "c": 17.837}, "sites": [["In", "4e", 0, 0, 0.3374], ["Al", "2a", 0, 0, 0], ["As", "2c", 0, 0.5, 0.25], ["As", "4f", 0, 0.5, 0.5742]], "relaxed_in": "r²SCAN+rVV10", "starting_structure": "a calculated one, made by putting other elements into a structure from the Materials Project or the Crystallography Open Database and relaxing it with the learned potential PET-OMat"}, "ground_state": {"method": "r²SCAN+rVV10", "program": "dft", "energy_above_hull_meV_per_atom": 13, "magnetic_order": "none"}, "notes_on_the_results": {"notes": ["By Löwdin's projections, As1's p orbital along the axis of Vzz holds 1.25 electrons, and the two across it 1.26 each on average; As2's p orbital along the axis of Vzz holds 1.27 electrons, and the two across it 1.28 each on average. These counts move charge from anions to cations, so they compare only between sites with like neighbours, and to about 0.03 electron. In our tests an imbalance of under 0.2 electron followed the gradient poorly.", "Where the asymmetry is near 1, Vzz's sign and axis say little.", "The remaining notes are on the crystal's structure and ground state.", "At its size, the gap in r²SCAN+rVV10 is typically 20 to 40% too narrow, by our tests, and can be under half the real one."]}, "run_times": {"this_property": ["r²SCAN+rVV10 single point with electric field gradients (6 atoms, 243 k-points): 10 s on 4 vCPUs (AMD EPYC).", "r²SCAN+rVV10 single point (6 atoms, 243 k-points): 11 s on 4 vCPUs (AMD EPYC).", "Together these used 84 vCPU-seconds."]}}